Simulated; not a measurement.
{"formula": "Ba2SrCa3Te6", "space_group": "C2/m", "property": "electric field gradients and quadrupole couplings", "method": {"name": "r²SCAN+rVV10", "program": "dft", "known_error": "In our tests on 74 crystals, 83 quadrupole couplings of various elements lay typically 10% from the measured ones, and within 25% four times in five, though small ones can be far off."}, "notes": ["The gradients are for atoms at rest. Vzz is the tensor's principal value of largest size. A coupling is the size of eQVzz/h, for the isotope's tabulated quadrupole moment Q (Stone, IAEA, INDC(NDS)-0833, 2021). A site's number counts its element's sites in the structure's order.", "Spin–orbit coupling is left out, which can move the gradients at and beside Te. In our tests it moved some heavy elements' by next to nothing, and Bi's in Bi₂Se₃ by over half.", "The remaining notes are on the crystal's structure and ground state.", "The gap in r²SCAN+rVV10 is typically 20 to 30% too narrow, by our tests.", "With spin–orbit coupling a gap in r²SCAN+rVV10 is usually too narrow, so it needn't be nearer the real one than the gap without."], "structure": {"cell": {"a": 20.435, "b": 4.68, "c": 9.386, "beta": 103.44}, "sites": [["Ba", "4i", 0.3341, 0, 0.6683], ["Sr", "2a", 0, 0, 0], ["Ca", "2c", 0, 0, 0.5], ["Ca", "4i", 0.3332, 0, 0.1655], ["Te", "4i", 0.1607, 0, 0.5979], ["Te", "4i", 0.1691, 0, 0.0669], ["Te", "4i", 0.4941, 0, 0.2545]], "relaxed_in": "r²SCAN+rVV10", "starting_structure": "a calculated one from the Alexandria database"}, "values": {"sites": {"Ba": {"Vzz_1e21_V_per_m2": -1.6, "asymmetry": 0.28, "Vzz_axis": "at 56° to its shortest bond (to Te)", "isotope": "137Ba", "quadrupole_coupling_size_MHz": 9.1, "highest_NQR_line_MHz": 4.61}, "Sr": {"Vzz_1e21_V_per_m2": -0.72, "asymmetry": 0.43, "isotope": "87Sr", "quadrupole_coupling_size_MHz": 5.28, "highest_NQR_line_MHz": 0.867}, "Ca1": {"Vzz_1e21_V_per_m2": -0.73, "asymmetry": 0.22, "isotope": "43Ca", "quadrupole_coupling_size_MHz": 0.719, "highest_NQR_line_MHz": 0.153}, "Ca2": {"Vzz_1e21_V_per_m2": 0.39, "asymmetry": 0.74, "isotope": "43Ca", "quadrupole_coupling_size_MHz": 0.388, "highest_NQR_line_MHz": 0.078}, "Te1": {"Vzz_1e21_V_per_m2": -1.34, "asymmetry": 0.47}, "Te2": {"Vzz_1e21_V_per_m2": 3.41, "asymmetry": 0.21}, "Te3": {"Vzz_1e21_V_per_m2": -3.96, "asymmetry": 0.04}}}, "ground_state": {"method": "r²SCAN+rVV10", "program": "dft", "energy_above_hull_meV_per_atom": 24, "magnetic_order": "none"}, "run_times": {"this_property": ["r²SCAN+rVV10 single point with electric field gradients (12 atoms, 96 k-points): 15 s on 16 vCPUs (AMD EPYC)."]}}